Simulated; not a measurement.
{"formula": "ZnSiAsP", "space_group": "I2_12_12_1", "property": "point defect", "of": {"defect": "C on As's site"}, "method": {"name": "HSE06 supercell at one k-point, with the atoms held where r²SCAN left them after a search in PBEsol, and corrected for its size", "program": "VASP 6.6.1, with our DFT code for the band gap and the permittivities, and pydefect 0.10.1 for the correction"}, "notes": ["Charges from +1 to −1 were calculated, in a supercell of 48 atoms whose images lie 10.2 Å apart. There, at one mean-value k-point, away from Γ, VASP relaxed eight defect structures with PBEsol, and then, with r²SCAN, the best at each charge that the defect held. A relaxation stops, often at its first step in the second functional, once it is predicted to gain under 4 meV more in the first or 8 meV in the second, and that gain is counted. One that runs out of steps may have up to 50 meV left. The size correction (after Kumagai and Oba) uses a static permittivity of 11.9.", "Only the nearest neighbours are listed, so longer bonds may be left out.", "A shallow level's depth isn't the hybrid's own, since the model takes its mass and permittivity from the study in r²SCAN.", "The remaining notes are on the crystal's structure and ground state.", "The gap in r²SCAN is typically 20 to 30% too narrow, by our tests."], "caution": "Some of these results are doubtful; see the notes after them.", "structure": {"cell": {"a": 5.471, "b": 5.509, "c": 10.694}, "sites": [["Zn", "4c", 0, 0.25, 0.1175], ["Si", "4c", 0, 0.25, 0.6213], ["As", "4a", 0.26, 0, 0.25], ["P", "4b", 0.25, 0.5197, 0]], "relaxed_in": "r²SCAN", "starting_structure": "a calculated one from the Materials Project"}, "values": {"host_band_gap_eV": 1.81, "stable_charges": [0, -1], "transition_levels": [{"charges": "0/-1", "above_valence_band_eV": 0.04, "below_conduction_band_eV": 1.78, "kind": "shallow acceptor"}]}, "ground_state": {"method": "r²SCAN", "program": "our DFT code", "energy_above_hull_meV_per_atom": 8, "magnetic_order": "none"}, "notes_on_the_results": {"notes": ["VASP then ran HSE06 on two of the defect's structures and on the perfect cell, with the atoms held. Those are the states that were stable in r²SCAN or might become so, and the hybrid hasn't tested any other charge. The valence-band top is the perfect cell's highest level, moved by r²SCAN's step from its k-point to the true top, and the gap of 1.8 eV is HSE06's by our DFT code.", "As the Fermi level rises through the gap, the defect's charge goes from 0 to −1. (0/−1) is shallow: no deeper state of its hole was found, and a hydrogen-like model with a calculated band mass of 0.41 free-electron masses binds it by roughly 0.039 eV. No positive state was found to be stable in the gap.", "Counting from the valence-band top, the study from r²SCAN's energies, in the same gap, has (0/−1) shallow, about 0.039 eV from the valence-band top by a hydrogen-like model.", "At a charge of −1, it has 2 Si at 1.87 Å and 2 Zn at 2.09 Å, where As had 2 Si at 2.35 Å and 2 Zn at 2.44 Å.", "In HSE06 some of the charge is in a band at a charge of 0, so that state is left out.", "These further numbers aren't settled. A state at a charge of 0 isn't counted, since some of the charge is in a band. If it is counted, then by HSE06's own states, at 0 and −1, (0/−1) lies 0.18 eV above the valence-band top. The energy of so spread a hole depends on the cell. At its one k-point, the perfect crystal's highest filled level lies 0.15 eV below the valence-band top, and the hole gains up to 0.14 eV by exchange with itself."], "on_the_method": {"known_error": "Only two deep acceptors' levels were checked, which were 0.06 and 0.13 eV deeper than measured."}}, "run_times": {"this_property": ["Our DFT code, r²SCAN single point (8 atoms, 72 k-points): 11 s on 4 vCPUs (Intel Xeon Platinum 8259CL).", "Our DFT code, HSE06 single point with band energies (8 atoms, 5×5×5 k-mesh, bands at 3 k-points): 69 s on 16 vCPUs (AMD EPYC).", "Our DFT code, r²SCAN single point with band energies (8 atoms, 128 k-points, bands at 4 k-points): 10 s on 4 vCPUs (AMD EPYC).", "Our DFT code, r²SCAN DFPT Γ-point phonons, permittivity and Born charges with their ground state (8 atoms, 128 k-points, 432-point k-mesh for the density and further k-points of its own for the field's response): 43 s on 16 vCPUs (AMD EPYC).", "pydefect, finite-size charge corrections, 8 runs: 2 to 4 s each on 4 vCPUs, summing to 18 s.", "Its runs, timed or not, include those on the perfect crystal, and the semilocal search for the defect's structures."]}}